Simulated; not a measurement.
{"step": "AlCpCl* → AlCl* + (Cp)*", "abbreviations": {"Cp": "cyclopentadienyl, C5H5"}, "face": "RuAl(100)", "about": "Part of a network of reactions for the thermal atomic layer deposition of RuAl on itself. The slab was cut from the crystal at rev-vdW-DF2's lattice (a = 2.993 Å), and is 8.8 Å thick, with its lowest 57% of atoms held and Al outermost. In rev-vdW-DF2 it had the lowest surface energy of 8 endings of 5 low-index faces that aren't polar, each in its smallest cell, at chemical potentials midway between those of the film's equilibria with its two neighbouring solids. In rev-vdW-DF2's tests of this slab with Cl, CO and an adatom, a finer k-mesh than the energies' moved an energy of adsorption by up to 0.02 eV (0.9%), a wider cell (where the site was the same) by 0.02 eV (0.9%), and more held layers by 0.02 eV (1.2%), where the percentages are of those energies' mean size.", "method": "Plane-wave PAW DFT in our DFT code. rev-vdW-DF2 made the structures and vibrations, from starts that learned potentials proposed, and r²SCAN+rVV10, optB88-vdW and RPBE are single points on those structures. optB88-vdW is close kin to rev-vdW-DF2, so their agreement shows little, and RPBE has no dispersion, so it binds large fragments too weakly. A star marks what is adsorbed. Each fragment is alone in its cell on a clean face, where a film that grows is crowded and rough. Energies are electronic, with no zero-point energy unless they say so. The slab is Al48Ru36, with its lowest 48 atoms held, in a cell of 1.07 nm² by 25 Å, with a dipole correction. Its k-mesh is 2×2 shifted for structures and 3×3 for energies, which are extrapolated from a Gaussian smearing of 0.2 eV. Each energy had a search for lower electronic states. rev-vdW-DF2's also tested for a magnet, and the other methods have spin only where it found one. Wavenumbers are with the slab held still, so by the reduced mass the stretch of a bond to one of its atoms is too low, by up to about half where that atom is much the lighter. Reactants and products are each at their lowest found, and apart, from runs that aren't among those timed here. Atoms count as bonded within 1.22 times the sum of their covalent radii plus 0.1 Å, and hollows of different stacking aren't told apart.", "search": "The learned potential PET-MAD began 32 scans, and refined the lowest, which it also tried at 24 other places. Another learned potential climbed from 32 copies of the lowest tops. DFT tried 3 of the lowest paths, and a lower one may exist. Moves between sites and conformers are taken to be faster than the step. One calculator jumped between all these structures, which is the likely cause of any warning on its trajectory's energy.", "known_errors": ["Against 15 barriers of small molecules on Ru, Rh, Ir and NiAl, derived from measurements (three are those of functionals that match molecular beams, one of them RPBE), the mean absolute error was 0.41 eV (46% of the mean size) in rev-vdW-DF2, 0.50 (55%) in r²SCAN+rVV10, 0.35 (39%) in optB88-vdW and 0.16 (18%) in RPBE. On average rev-vdW-DF2 put the 7 from the gas 0.56 eV (77%) too low, the 5 splittings on the surface 0.29 eV (31%) too low and the 3 recombinations 0.28 eV (22%) too high. In rev-vdW-DF2, 29 differences between them of over 0.2 eV (0.87 on average) were 58% off, and 86% had the right sign. So rev-vdW-DF2 missed our pass mark (0.2 eV and 25%, with differences under 50% off and 85% right in sign). RPBE met it. Trends between faces are barely tested. No measured case had a halogen, a precursor or a large ligand, or was on Mo or a silicide.", "In all 26 whole reactions that were checked against tabulated enthalpies (of metal halides, carbonyls and RuO₄), all four methods put the way from the gaseous precursor to the film too far uphill, by a mean 1.6 to 1.9 eV a molecule (47% to 57% of the mean size). Their spread doesn't show this error, and how it's shared among the steps is unknown.", "A random 162 steps were searched again on PET-MAD alone, about three times as hard and from another seed. In rev-vdW-DF2 its top was over 0.1 eV lower (about 14% of a typical barrier) in 24, and that much higher in 11. Only 10 of the lower ones were converged saddles that lead to the products, and those were at most 0.5 eV lower.", "As a test of the program alone, VASP made r²SCAN+rVV10 single points on the same structures for 1099 steps of smaller fragments without spin. Its barriers differed from our DFT code's by a mean 0.004 eV (0.6% of their mean size), and by at most 0.03."], "outcome": "On the lowest proposed path DFT found no saddle, and its products relaxed straight back to the reactants. The path may rise further, so the barrier is a lower bound for it. The top is no stationary point: DFT relaxed it with its reacting coordinates held where PET-MAD's path was highest, and with springs on any other bond within the adsorbate that was about to part.", "top_above_the_reactants_eV": {"rev-vdW-DF2": 0.3, "r²SCAN+rVV10": 0.69, "optB88-vdW": 0.31, "RPBE": 0.54, "range": "0.39 eV, 85% of their mean size (0.39 eV without RPBE)"}, "reaction_energy_eV": {"rev-vdW-DF2": 0.08, "r²SCAN+rVV10": 0.47, "optB88-vdW": 0.09, "RPBE": 0.1, "range": "0.39 eV, 211% of their mean size (0.39 eV without RPBE)", "signs": "agree"}, "rates": {"about": "By transition-state theory, at kT/h over the highest in free energy of the top and the two sides, with no tunnelling, diffusion or count of equivalent paths. Where two fragments meet, a constant is per site, and is to be multiplied by both coverages. The adsorbate's atoms vibrate harmonically on a rigid slab, with imaginary modes and those under 50 cm⁻¹ raised to that, which understates the entropy of what is loosely bound.", "°C": [200, 300, 400], "forward": {"rev-vdW-DF2_zero_point_change_to_the_top_eV": -0.09, "rev-vdW-DF2_prefactor_over_the_top_at_300_°C_per_s": "5.0e+11", "log10_rate_constant_per_s": {"rev-vdW-DF2": [9.5, 9.9, 10.2], "r²SCAN+rVV10": [5.4, 6.5, 7.3], "optB88-vdW": [9.4, 9.8, 10.1], "RPBE": [6.9, 7.7, 8.3], "range": [4.1, 3.4, 2.9], "range_without_RPBE": [4.1, 3.4, 2.9]}}, "backward": {"rev-vdW-DF2_zero_point_change_to_the_top_eV": -0.05, "rev-vdW-DF2_prefactor_over_the_top_at_300_°C_per_s": "7.1e+10", "log10_rate_constant_per_s": {"rev-vdW-DF2": [9.1, 9.4, 9.6], "r²SCAN+rVV10": [9.1, 9.4, 9.6], "optB88-vdW": [9.0, 9.3, 9.5], "RPBE": [6.6, 7.3, 7.8], "range": [2.5, 2.1, 1.8], "range_without_RPBE": [0.1, 0.1, 0.1]}}}, "in_rev-vdW-DF2": {"apart": {"AlCpCl*": "Al to 4 Al and 1 Ru; Cl to 1 Al", "AlCl*": "Al to 2 Al; Cl to 1 Al", "(Cp)*": "C to 1 Al"}, "along_the_path": {"before": {"eV_against_the_top_on_the_structures_mesh": -0.14, "parting_Al1–C6_Å": 2.25, "bonded": "Al to 2 Al; C to 1 Al (×3); Cl to 1 Al"}, "top": {"eV_against_the_top_on_the_structures_mesh": 0.0, "parting_Al1–C6_Å": 2.83, "bonded": "Al to 4 Al and 1 Ru; C to 1 Al (×3); Cl to 1 Al"}}, "at_the_top": {"bonds_to_the_slab_Å": {"Al1–Al(s)": [2.58, 2.68, 3.0, 3.02], "Al1–Ru(s)": [2.9], "C4–Al(s)": [2.11], "C6–Al(s)": [2.11], "C8–Al(s)": [2.11], "Cl12–Al(s)": [2.4]}, "own_bonds_Å": {"C2–C4": 1.47, "C4–C6": 1.56, "C6–C8": 1.56, "C2–C10": 1.38, "C8–C10": 1.47, "Al1–Cl12": 2.37}, "bader_charge_e": -2.27, "bader_charges_e": {"Al1": 0.56, "C2": -0.15, "C4": -0.52, "C6": -0.62, "C8": -0.52, "C10": -0.15, "Cl12": -0.9}, "work_function_eV": {"clean": 3.36, "with_it": 3.98}, "d_band_centre_of_the_bonded_atoms_when_clean_eV": -1.24, "largest_move_of_a_slab_atom_Å": 0.22, "wavenumbers_cm-1": "46 79 98 108 121 159 178 200 234 306 323 332 525 552 635 727 760 786 800 868 880 937 982 988 1021 1067 1116 1194 1223 1312 1462 2845 2956 2956 3063 3083", "structure_Å": "Al1 0.00 0.00 1.81; C2 0.61 -5.04 2.47; H3 0.19 -6.01 2.76; C4 -0.19 -3.86 2.10; H5 -1.08 -3.70 2.73; C6 0.83 -2.69 2.11; H7 0.72 -2.11 3.05; C8 2.24 -3.37 2.10; H9 2.99 -2.86 2.72; C10 1.96 -4.77 2.47; H11 2.74 -5.48 2.75; Cl12 2.17 0.60 2.53; Ru(s) 0.27 0.25 -1.06; Al(s) 2.39 0.68 0.14; Al(s) -1.94 -0.16 0.11; Al(s) 0.71 -1.97 0.13; Al(s) -0.19 2.42 0.01; Al(s) -0.94 -4.24 0.17; Al(s) 3.08 -3.43 0.16"}}, "run_times": ["a search for a fragment's poses with the learned potential PET-MAD (96 atoms): 858 s on 16 vCPUs (AMD EPYC).", "a search for a step's saddles with the learned potential PET-MAD (96 atoms): 2,081 s on 16 vCPUs (AMD EPYC).", "rev-vdW-DF2 search for a saddle and its ends in our DFT code, with the learned potential PET-MAD choosing the steps, 2 runs (96 atoms): 234 to 1,033 s each on 16 vCPUs (AMD EPYC).", "rev-vdW-DF2 relaxation of a slab in our DFT code (84 atoms): 28 s on 16 vCPUs (AMD EPYC).", "rev-vdW-DF2 single point on a slab in our DFT code, with a search for lower electronic states, 3 runs (84 to 96 atoms): 19 to 382 s each on 16 vCPUs (AMD EPYC).", "r²SCAN+rVV10 single point on a slab in our DFT code, with a search for lower electronic states, 2 runs (84 to 96 atoms): 89 to 161 s each on 16 vCPUs (AMD EPYC).", "optB88-vdW single point on a slab in our DFT code, with a search for lower electronic states, 2 runs (84 to 96 atoms): 42 to 60 s each on 16 vCPUs (AMD EPYC).", "RPBE single point on a slab in our DFT code, with a search for lower electronic states, 2 runs (84 to 96 atoms): 21 to 36 s each on 16 vCPUs (AMD EPYC).", "searches for saddles and their ends with a learned potential, and not DFT (96 atoms): 30 s on one shared H100.", "rev-vdW-DF2 force constants of an adsorbate by finite differences in our DFT code, 2 runs (96 atoms): 557 to 697 s each on 16 vCPUs (AMD EPYC)."]}